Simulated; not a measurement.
{"formula": "CaCoSi2O6", "space_group": "C2/c", "property": "electric field gradients and quadrupole couplings", "method": {"name": "r²SCAN+U (U = 2.3 eV on Co)", "program": "dft", "known_error": "In our tests on 74 crystals, none a known magnet or with a U, 83 quadrupole couplings lay typically 10% from the measured ones, but small ones can be far off, and in four salts with nearly degenerate d orbitals Fe's Mössbauer splittings were mostly 1.6 to 3 times too large."}, "notes": ["The gradients are for atoms at rest. Vzz is the tensor's principal value of largest size. A coupling is the size of eQVzz/h, for the isotope's tabulated quadrupole moment Q (Stone, IAEA, INDC(NDS)-0833, 2021). A site's number counts its element's sites in the structure's order.", "The gradients are those of the magnetic state, whose order, uneven filling of the orbitals or slight distortion can give a site a gradient or an asymmetry that the structure's symmetry forbids. Where it makes a site's atoms differ, the largest is given. An NQR line leaves out the hyperfine field of that order, which would split it.", "The remaining notes are on the crystal's structure and ground state.", "In our tests on oxides, the gap in r²SCAN with a U missed measured ones by 0.5 eV on average, and was about as often too wide as too narrow.", "r²SCAN+U can choose the wrong magnetic order, or give one to a crystal that really has none."], "caution": "The crystal's structure or ground state is in some doubt; see the notes after the results.", "values": {"sites": {"Ca": {"Vzz_1e21_V_per_m2": 4.04, "asymmetry": 0.8, "isotope": "43Ca", "quadrupole_coupling_size_MHz": 3.98, "highest_NQR_line_MHz": 0.795}, "Co": {"Vzz_1e21_V_per_m2": 10.2, "asymmetry": 0.33, "Vzz_axis": "at 49° to its shortest bond (to O)", "isotope": "59Co", "quadrupole_coupling_size_MHz": 104, "highest_NQR_line_MHz": 22.0}, "Si": {"Vzz_1e21_V_per_m2": -4.52, "asymmetry": 0.49}, "O1": {"Vzz_1e21_V_per_m2": 5.14, "asymmetry": 0.46, "isotope": "17O", "quadrupole_coupling_size_MHz": 3.18, "highest_NQR_line_MHz": 0.92}, "O2": {"Vzz_1e21_V_per_m2": 5.68, "asymmetry": 0.03, "isotope": "17O", "quadrupole_coupling_size_MHz": 3.52, "highest_NQR_line_MHz": 1.05}, "O3": {"Vzz_1e21_V_per_m2": 7.89, "asymmetry": 0.22, "isotope": "17O", "quadrupole_coupling_size_MHz": 4.88, "highest_NQR_line_MHz": 1.45}}}, "structure": {"cell": {"a": 9.813, "b": 8.95, "c": 5.263, "beta": 105.63}, "sites": [["Ca", "4e", 0, 0.2016, 0.25], ["Co", "4e", 0, 0.5927, 0.25], ["Si", "8f", 0.213, 0.0927, 0.768], ["O", "8f", 0.1173, 0.4107, 0.1469], ["O", "8f", 0.1387, 0.249, 0.6765], ["O", "8f", 0.1497, 0.0186, 0.0041]], "relaxed_in": "r²SCAN+U (U = 2.3 eV on Co)", "starting_structure": "a measured one from the Crystallography Open Database"}, "ground_state": {"method": "r²SCAN+U", "program": "dft", "energy_above_hull_meV_per_atom": 0, "magnetic_order": "antiferromagnetic"}, "notes_on_the_results": {"notes": ["By Löwdin's projections, Co's d orbitals hold 7.21 electrons, and dxy + dx²−y² − (dxz + dyz)/2 − dz² is +0.39, with z along the axis of Vzz. These counts move charge from anions to cations, so they compare only between sites with like neighbours, and to about 0.03 electron. A positive imbalance makes Vzz more positive, but uneven p orbitals, which aren't counted, often outweigh it.", "The remaining notes are on the crystal's structure and ground state.", "The electrons with a U may settle in several states, and this is the lowest that a search found in this cell."]}, "run_times": {"this_property": ["r²SCAN+U single point with electric field gradients (40 atoms, 84 k-points, spin-polarised): 25 s on 16 vCPUs (AMD EPYC).", "r²SCAN+U single point (40 atoms, 84 k-points, spin-polarised): 32 s on 16 vCPUs (AMD EPYC).", "Together these used 15 vCPU-minutes."]}}